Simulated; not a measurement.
{"formula": "Pb9TiO11", "space_group": "P4", "property": "Pockels effect", "method": {"name": "r²SCAN perturbation theory for χ⁽²⁾, the Raman tensors and the Born charges, and r²SCAN+rVV10 finite displacements for the vibrations at Γ, in a clamped cell at 0 K and at low optical frequency", "program": "The DFT code, with our own scripts for combining those by Veithen, Gonze and Ghosez's formula", "known_error": "In our tests on ten bulk crystals with gaps over 1.5 eV in r²SCAN, a main entry was typically 16% from the measured one and 0.6 to 1.3 times it, but three or four times off against films of AlN and GaN, and other entries were rougher."}, "notes": ["r is in Voigt's notation, with x, y and z along a, b and c. Symmetry gives the entries that aren't listed, and all change sign in the inverted crystal.", "Each largest value is over all polarisations of the light and directions of the field. The field's sense, which isn't given, is the one that makes r positive, and its parts' signs follow that.", "A field E changes the refractive index n by −n³rE/2.", "Where a cation has a lone pair, as Pb, Bi and Sn can, r²SCAN can greatly overstate the polar distortion, as it did in PbTiO₃ and Sn₂P₂S₆.", "The values leave out spin–orbit coupling.", "The remaining notes are on the crystal's structure and ground state.", "The gap in r²SCAN+rVV10 is typically 20 to 30% too narrow, by our tests.", "With spin–orbit coupling a gap in r²SCAN+rVV10 is usually too narrow, so it needn't be nearer the real one than the gap without."], "values": {"largest_r_pm_per_V": 0.63, "largest_n3r_pm_per_V": 9.07, "largest_n3r_over_the_permittivity_along_the_field_pm_per_V": 0.8, "of_the_largest_r": {"light_polarised": "at θ = 38° from z, at any φ", "field": "at θ = 42° from z and at the light's φ minus 153°", "electrons_part_pm_per_V": 0.11, "ions_part_pm_per_V": 0.53, "clamped_permittivity_along_the_field": 17.7, "vibrations_that_give_most": [{"frequency_cm-1": 163, "part_pm_per_V": 0.34, "kinetic_energy": "71% on O, 18% on Pb and 11% on Ti"}, {"frequency_cm-1": 174, "part_pm_per_V": 0.27, "kinetic_energy": "39% on Ti, 35% on Pb and 26% on O"}]}, "of_the_largest_n3r": {"light_polarised": "at θ = 46° from z, at any φ", "field": "at θ = 45° from z and at the light's φ minus 153°", "refractive_index": 2.443, "r_pm_per_V": 0.62, "electrons_part_pm_per_V": 0.07, "ions_part_pm_per_V": 0.56, "vibrations_that_give_most": [{"frequency_cm-1": 163, "part_pm_per_V": 0.37, "kinetic_energy": "71% on O, 18% on Pb and 11% on Ti"}, {"frequency_cm-1": 174, "part_pm_per_V": 0.24, "kinetic_energy": "39% on Ti, 35% on Pb and 26% on O"}]}, "of_the_largest_n3r_over_the_permittivity": {"light_polarised": "at θ = 34° from z, at any φ", "field": "at θ = 8° from z and at the light's φ minus 153°", "refractive_index": 2.398, "r_pm_per_V": 0.54, "electrons_part_pm_per_V": 0.28, "ions_part_pm_per_V": 0.26, "clamped_permittivity_along_the_field": 9.32, "vibrations_that_give_most": [{"frequency_cm-1": 174, "part_pm_per_V": 0.37, "kinetic_energy": "39% on Ti, 35% on Pb and 26% on O"}, {"frequency_cm-1": 375, "part_pm_per_V": 0.26, "kinetic_energy": "94% on O"}]}, "r_pm_per_V": {"r33": -0.54, "r51": 0.39, "r13": -0.35, "r41": -0.2}, "electrons_parts_pm_per_V": {"r33": -0.37, "r51": -0.19, "r13": -0.16, "r41": 0.0}, "ions_parts_pm_per_V": {"r33": -0.17, "r51": 0.58, "r13": -0.19, "r41": -0.2}, "refractive_indices_for_light_polarised": {"across c": 2.552, "along c": 2.338}}, "structure": {"cell": {"a": 8.959, "c": 4.741}, "sites": [["Pb", "1a", 0, 0, 0], ["Pb", "4d", 0.1017, 0.3027, 0.5137], ["Pb", "4d", 0.1969, 0.6032, 0.0178], ["Ti", "1b", 0.5, 0.5, 0.7783], ["O", "1b", 0.5, 0.5, 0.1445], ["O", "2c", 0, 0.5, 0.7655], ["O", "4d", 0.1035, 0.8015, 0.756], ["O", "4d", 0.3024, 0.4041, 0.7497]], "relaxed_in": "r²SCAN+rVV10", "starting_structure": "a calculated one from the Alexandria database"}, "ground_state": {"method": "r²SCAN+rVV10", "program": "dft", "energy_above_hull_meV_per_atom": 64, "magnetic_order": "none"}, "notes_on_the_results": {"notes": ["The electrons' response keeps r²SCAN's own gap, which is about 2.3 eV on its k-mesh, though a mesh can miss the band edges. The cell is clamped, as above its acoustic resonances, so the part that a piezoelectric strain adds is left out."]}, "run_times": {"this_property": ["r²SCAN DFPT Raman tensors and χ⁽²⁾ with their ground state (21 atoms, 45 k-points, further k-points of its own for the field's response): 1.9 min on 16 vCPUs (AMD EPYC).", "r²SCAN+rVV10 finite-difference Γ-point phonons with their ground state (21 atoms, 54 k-points): 5.2 min on 16 vCPUs (AMD EPYC).", "r²SCAN DFPT permittivity and Born charges with their ground state (21 atoms, 54 k-points, further k-points of its own for the field's response): 18 s on 16 vCPUs (AMD EPYC).", "Together these used 2.0 vCPU-hours."]}}